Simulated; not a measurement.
{"material": "amorphous Ga₀.₉Ca₀.₁O₁.₄₅ on GaN", "family": "amorphous insulators on GaN and silicon carbide", "design": {"channel": "GaN", "host": "Ga", "guest": "Ca", "share": 0.1, "nitrogen": 0}, "what": "one periodic stack of amorphous Ga₀.₉Ca₀.₁O₁.₄₅ and GaN(0001), with two interfaces", "formula": "Ca5Ga166H18N120O83", "method": "Quenched from the melt with the learned potential PET-MAD, and partly relaxed in r²SCAN with the channel's inner planes held. The barriers use this stack's line-up, HSE06 edges for the channel, and dielectric-dependent PBE0 edges for the vibrating glass. The channel is two mirrored halves, whose backs are capped with hydrogen and face each other across a gap.", "check_against_measurements": {"summary": "Barriers for holes were compared with 18 photoemission values from three groups, mostly of simple oxides on GaN. A change of insulator within one group's values was 0.63 eV off, against 1.03 eV for predicting no change, but among the metal oxides alone it was hardly better than predicting no change. Barriers for electrons failed the same check (1.6 eV off, no better than no change), and oxynitrides, the interface's own dipole and the other properties are unchecked.", "properties": {"barrier for holes": {"bar": "missed, with an error in a change of 0.63 eV, where 0.5 was allowed and predicting no change gives 1.03", "least_change_taken_as_resolved": "0.65 eV"}}, "failed": {"barrier for electrons": "an error in a change of 1.63 eV, against a bar of 0.50 and 1.60 for predicting no change"}}, "known_limit": "Against 12 measured cases on GaN and SiC, ten of this method's conduction edges were within about 0.8 eV, as often high as low. MgO's was about 3 eV too low, and that of an oxide of Al and Ti 1.5 eV too high. So a change in the barrier for electrons between insulators was no better than predicting none.", "caveats": ["By our own rule, a cell is partly crystallised if its cations' strongest Bragg peak is over half a perfect crystal's. Glassy ones have 0.15 to 0.4 of it, and some lie between.", "The hybrid's gaps of these glasses can miss those of real films by about 2 eV either way. Silica's is 9.9 eV against a measured 8.9 (Afanas'ev and Stesmans, 2000), and MgO's barriers on GaN are 2.3 eV for holes and 0.1 for electrons, against a measured 1.2 and 2.8 (Supardan and colleagues, 2019)."], "against_photoemission": "This very pair wasn't compared. In the check's Ga₂O₃ on GaN, the insulator's conduction edge over the channel's valence edge is 0.38 eV below one group's measured value, and the barrier for holes is within 0.1 eV of one group's measured value. This design may miss by another amount.", "quench_ps": 13.8, "partly_crystallised": false, "strongest_bragg_peak_of_the_cations": 0.219, "barriers_ev": {"electrons": 0.866, "holes": 0.842}, "r2scan_gap_at_one_k_point_ev": 2.043, "largest_force_left_ev_angstrom": 0.143, "structure_from_learned_potential": {"lattice_angstrom": [[9.567, 5.524, 0.0], [-9.567, 5.524, 0.0], [0.0, 0.0, 48.773]], "sites_fractional": [["Ga", 0.0012, 0.4984, 0.5745], ["Ga", 0.17, 0.8328, 0.5759], ["Ga", 0.0079, 0.9998, 0.5741], ["Ga", 0.1681, 0.331, 0.5744], ["Ga", 0.3365, 0.6646, 0.5736], ["Ga", 0.3388, 0.1683, 0.5742], ["Ga", 0.5037, 0.4955, 0.5763], ["Ga", 0.6662, 0.8295, 0.5739], ["Ga", 0.5064, 0.0005, 0.5751], ["Ga", 0.6743, 0.3388, 0.5759], ["Ga", 0.8409, 0.6704, 0.5773], ["Ga", 0.8334, 0.1621, 0.5739], ["N", 0.1682, 0.6631, 0.562], ["N", 0.338, 0.0011, 0.5624], ["N", 0.1713, 0.1676, 0.5613], ["N", 0.3371, 0.4965, 0.5626], ["N", 0.5025, 0.8321, 0.5606], ["N", 0.5064, 0.3341, 0.5619], ["N", 0.6706, 0.6632, 0.5632], ["N", 0.8366, 0.9961, 0.5622], ["N", 0.6706, 0.1703, 0.5624], ["N", 0.8384, 0.5047, 0.5623], ["N", 0.0037, 0.8316, 0.5619], ["N", 0.0012, 0.3311, 0.562], ["Ga", 0.1667, 0.6663, 0.522], ["Ga", 0.3338, 0.9999, 0.5223], ["Ga", 0.1674, 0.1668, 0.5216], ["Ga", 0.3342, 0.4995, 0.5222], ["Ga", 0.5003, 0.8334, 0.5214], ["Ga", 0.501, 0.3338, 0.5221], ["Ga", 0.6675, 0.6657, 0.5226], ["Ga", 0.8338, 0.9992, 0.5219], ["Ga", 0.6666, 0.1674, 0.5222], ["Ga", 0.8338, 0.501, 0.5223], ["Ga", 0.0002, 0.8323, 0.5221], ["Ga", 0.0003, 0.3334, 0.5219], ["N", 0.0, 0.5, 0.5089], ["N", 0.1667, 0.8333, 0.5089], ["N", 0.0, 0.0, 0.5089], ["N", 0.1667, 0.3333, 0.5089], ["N", 0.3333, 0.6667, 0.5089], ["N", 0.3333, 0.1667, 0.5089], ["N", 0.5, 0.5, 0.5089], ["N", 0.6667, 0.8333, 0.5089], ["N", 0.5, 0.0, 0.5089], ["N", 0.6667, 0.3333, 0.5089], ["N", 0.8333, 0.6667, 0.5089], ["N", 0.8333, 0.1667, 0.5089], ["Ga", 0.0, 0.5, 0.4688], ["Ga", 0.1667, 0.8333, 0.4688], ["Ga", 0.0, 0.0, 0.4688], ["Ga", 0.1667, 0.3333, 0.4688], ["Ga", 0.3333, 0.6667, 0.4688], ["Ga", 0.3333, 0.1667, 0.4688], ["Ga", 0.5, 0.5, 0.4688], ["Ga", 0.6667, 0.8333, 0.4688], ["Ga", 0.5, 0.0, 0.4688], ["Ga", 0.6667, 0.3333, 0.4688], ["Ga", 0.8333, 0.6667, 0.4688], ["Ga", 0.8333, 0.1667, 0.4688], ["N", 0.1667, 0.6667, 0.4556], ["N", 0.3333, 1.0, 0.4556], ["N", 0.1667, 0.1667, 0.4556], ["N", 0.3333, 0.5, 0.4556], ["N", 0.5, 0.8333, 0.4556], ["N", 0.5, 0.3333, 0.4556], ["N", 0.6667, 0.6667, 0.4556], ["N", 0.8333, 1.0, 0.4556], ["N", 0.6667, 0.1667, 0.4556], ["N", 0.8333, 0.5, 0.4556], ["N", 0.0, 0.8333, 0.4556], ["N", 1.0, 0.3333, 0.4556], ["Ga", 0.1667, 0.6667, 0.4155], ["Ga", 0.3333, 1.0, 0.4155], ["Ga", 0.1667, 0.1667, 0.4155], ["Ga", 0.3333, 0.5, 0.4155], ["Ga", 0.5, 0.8333, 0.4155], ["Ga", 0.5, 0.3333, 0.4155], ["Ga", 0.6667, 0.6667, 0.4155], ["Ga", 0.8333, 1.0, 0.4155], ["Ga", 0.6667, 0.1667, 0.4155], ["Ga", 0.8333, 0.5, 0.4155], ["Ga", 0.0, 0.8333, 0.4155], ["Ga", 1.0, 0.3333, 0.4155], ["N", 0.0, 0.5, 0.4024], ["N", 0.1667, 0.8333, 0.4024], ["N", 0.0, 0.0, 0.4024], ["N", 0.1667, 0.3333, 0.4024], ["N", 0.3333, 0.6667, 0.4024], ["N", 0.3333, 0.1667, 0.4024], ["N", 0.5, 0.5, 0.4024], ["N", 0.6667, 0.8333, 0.4024], ["N", 0.5, 0.0, 0.4024], ["N", 0.6667, 0.3333, 0.4024], ["N", 0.8333, 0.6667, 0.4024], ["N", 0.8333, 0.1667, 0.4024], ["Ga", 0.0, 0.5, 0.3623], ["Ga", 0.1667, 0.8333, 0.3623], ["Ga", 0.0, 0.0, 0.3623], ["Ga", 0.1667, 0.3333, 0.3623], ["Ga", 0.3333, 0.6667, 0.3623], ["Ga", 0.3333, 0.1667, 0.3623], ["Ga", 0.5, 0.5, 0.3623], ["Ga", 0.6667, 0.8333, 0.3623], ["Ga", 0.5, 0.0, 0.3623], ["Ga", 0.6667, 0.3333, 0.3623], ["Ga", 0.8333, 0.6667, 0.3623], ["Ga", 0.8333, 0.1667, 0.3623], ["N", 0.1667, 0.6667, 0.3491], ["N", 0.3333, 1.0, 0.3491], ["N", 0.1667, 0.1667, 0.3491], ["N", 0.3333, 0.5, 0.3491], ["N", 0.5, 0.8333, 0.3491], ["N", 0.5, 0.3333, 0.3491], ["N", 0.6667, 0.6667, 0.3491], ["N", 0.8333, 1.0, 0.3491], ["N", 0.6667, 0.1667, 0.3491], ["N", 0.8333, 0.5, 0.3491], ["N", 0.0, 0.8333, 0.3491], ["N", 1.0, 0.3333, 0.3491], ["H", 0.3333, 1.0, 0.3282], ["H", 0.1667, 0.1667, 0.3282], ["H", 0.3333, 0.5, 0.3282], ["H", 0.5, 0.8333, 0.3282], ["H", 0.6667, 0.6667, 0.3282], ["H", 0.6667, 0.1667, 0.3282], ["H", 0.8333, 0.5, 0.3282], ["H", 0.0, 0.8333, 0.3282], ["H", 1.0, 0.3333, 0.3282], ["Ga", 0.9989, 0.5003, 0.0019], ["Ga", 0.1699, 0.8353, 0.0018], ["Ga", 0.997, 0.998, 0.9982], ["Ga", 0.1634, 0.33, 0.0007], ["Ga", 0.3303, 0.6639, 0.0007], ["Ga", 0.3309, 0.1647, 0.9986], ["Ga", 0.5003, 0.4977, 0.0014], ["Ga", 0.6653, 0.8301, 0.9966], ["Ga", 0.4997, 0.0022, 0.9984], ["Ga", 0.6644, 0.3331, 0.002], ["Ga", 0.8328, 0.6663, 0.0013], ["Ga", 0.8294, 0.1654, 0.0016], ["N", 0.1671, 0.6664, 0.0142], ["N", 0.3358, 0.0009, 0.0135], ["N", 0.163, 0.1639, 0.0126], ["N", 0.3315, 0.4966, 0.0132], ["N", 0.4992, 0.8337, 0.0112], ["N", 0.4966, 0.3303, 0.0137], ["N", 0.6669, 0.6675, 0.0134], ["N", 0.8286, 0.9962, 0.0124], ["N", 0.6637, 0.1656, 0.0135], ["N", 0.8323, 0.4994, 0.0141], ["N", 0.0, 0.8343, 0.0128], ["N", 0.9976, 0.3325, 0.0138], ["Ga", 0.1673, 0.6669, 0.0538], ["Ga", 0.3346, 0.0008, 0.0531], ["Ga", 0.1662, 0.1658, 0.0527], ["Ga", 0.333, 0.4993, 0.0533], ["Ga", 0.5009, 0.8341, 0.0522], ["Ga", 0.4989, 0.3325, 0.0534], ["Ga", 0.6669, 0.6677, 0.0531], ["Ga", 0.8325, 0.9984, 0.0526], ["Ga", 0.6659, 0.1659, 0.0535], ["Ga", 0.8333, 0.5001, 0.0538], ["Ga", 0.0001, 0.8341, 0.0531], ["Ga", 0.9999, 0.3331, 0.0536], ["N", 0.0, 0.5, 0.0664], ["N", 0.1667, 0.8333, 0.0664], ["N", 0.0, 0.0, 0.0664], ["N", 0.1667, 0.3333, 0.0664], ["N", 0.3333, 0.6667, 0.0664], ["N", 0.3333, 0.1667, 0.0664], ["N", 0.5, 0.5, 0.0664], ["N", 0.6667, 0.8333, 0.0664], ["N", 0.5, 0.0, 0.0664], ["N", 0.6667, 0.3333, 0.0664], ["N", 0.8333, 0.6667, 0.0664], ["N", 0.8333, 0.1667, 0.0664], ["Ga", 0.0, 0.5, 0.1065], ["Ga", 0.1667, 0.8333, 0.1065], ["Ga", 0.0, 0.0, 0.1065], ["Ga", 0.1667, 0.3333, 0.1065], ["Ga", 0.3333, 0.6667, 0.1065], ["Ga", 0.3333, 0.1667, 0.1065], ["Ga", 0.5, 0.5, 0.1065], ["Ga", 0.6667, 0.8333, 0.1065], ["Ga", 0.5, 0.0, 0.1065], ["Ga", 0.6667, 0.3333, 0.1065], ["Ga", 0.8333, 0.6667, 0.1065], ["Ga", 0.8333, 0.1667, 0.1065], ["N", 0.1667, 0.6667, 0.1196], ["N", 0.3333, 1.0, 0.1196], ["N", 0.1667, 0.1667, 0.1196], ["N", 0.3333, 0.5, 0.1196], ["N", 0.5, 0.8333, 0.1196], ["N", 0.5, 0.3333, 0.1196], ["N", 0.6667, 0.6667, 0.1196], ["N", 0.8333, 1.0, 0.1196], ["N", 0.6667, 0.1667, 0.1196], ["N", 0.8333, 0.5, 0.1196], ["N", 0.0, 0.8333, 0.1196], ["N", 1.0, 0.3333, 0.1196], ["Ga", 0.1667, 0.6667, 0.1597], ["Ga", 0.3333, 1.0, 0.1597], ["Ga", 0.1667, 0.1667, 0.1597], ["Ga", 0.3333, 0.5, 0.1597], ["Ga", 0.5, 0.8333, 0.1597], ["Ga", 0.5, 0.3333, 0.1597], ["Ga", 0.6667, 0.6667, 0.1597], ["Ga", 0.8333, 1.0, 0.1597], ["Ga", 0.6667, 0.1667, 0.1597], ["Ga", 0.8333, 0.5, 0.1597], ["Ga", 0.0, 0.8333, 0.1597], ["Ga", 1.0, 0.3333, 0.1597], ["N", 0.0, 0.5, 0.1729], ["N", 0.1667, 0.8333, 0.1729], ["N", 0.0, 0.0, 0.1729], ["N", 0.1667, 0.3333, 0.1729], ["N", 0.3333, 0.6667, 0.1729], ["N", 0.3333, 0.1667, 0.1729], ["N", 0.5, 0.5, 0.1729], ["N", 0.6667, 0.8333, 0.1729], ["N", 0.5, 0.0, 0.1729], ["N", 0.6667, 0.3333, 0.1729], ["N", 0.8333, 0.6667, 0.1729], ["N", 0.8333, 0.1667, 0.1729], ["Ga", 0.0, 0.5, 0.213], ["Ga", 0.1667, 0.8333, 0.213], ["Ga", 0.0, 0.0, 0.213], ["Ga", 0.1667, 0.3333, 0.213], ["Ga", 0.3333, 0.6667, 0.213], ["Ga", 0.3333, 0.1667, 0.213], ["Ga", 0.5, 0.5, 0.213], ["Ga", 0.6667, 0.8333, 0.213], ["Ga", 0.5, 0.0, 0.213], ["Ga", 0.6667, 0.3333, 0.213], ["Ga", 0.8333, 0.6667, 0.213], ["Ga", 0.8333, 0.1667, 0.213], ["N", 0.1667, 0.6667, 0.2261], ["N", 0.3333, 1.0, 0.2261], ["N", 0.1667, 0.1667, 0.2261], ["N", 0.3333, 0.5, 0.2261], ["N", 0.5, 0.8333, 0.2261], ["N", 0.5, 0.3333, 0.2261], ["N", 0.6667, 0.6667, 0.2261], ["N", 0.8333, 1.0, 0.2261], ["N", 0.6667, 0.1667, 0.2261], ["N", 0.8333, 0.5, 0.2261], ["N", 0.0, 0.8333, 0.2261], ["N", 1.0, 0.3333, 0.2261], ["H", 0.3333, 1.0, 0.247], ["H", 0.1667, 0.1667, 0.247], ["H", 0.3333, 0.5, 0.247], ["H", 0.5, 0.8333, 0.247], ["H", 0.6667, 0.6667, 0.247], ["H", 0.6667, 0.1667, 0.247], ["H", 0.8333, 0.5, 0.247], ["H", 0.0, 0.8333, 0.247], ["H", 1.0, 0.3333, 0.247], ["Ga", 0.5003, 0.655, 0.6277], ["O", 0.6846, 0.543, 0.913], ["Ga", 0.9193, 0.3153, 0.9031], ["O", 0.553, 0.8472, 0.842], ["Ga", 0.2284, 0.8641, 0.8327], ["Ga", 0.9609, 0.8618, 0.637], ["O", 0.5204, 0.9789, 0.6119], ["O", 0.8351, 0.1476, 0.612], ["O", 0.4798, 0.2102, 0.7858], ["Ga", 0.799, 0.1877, 0.783], ["O", 0.1706, 0.9582, 0.808], ["O", 0.1472, 0.7761, 0.864], ["O", 0.532, 0.5377, 0.7081], ["Ga", 0.7538, 0.6683, 0.7521], ["O", 0.9768, 0.2884, 0.6639], ["O", 0.5053, 0.4987, 0.6156], ["Ga", 0.345, 0.1378, 0.8107], ["O", 0.1692, 0.5772, 0.7494], ["O", 0.6784, 0.7687, 0.8896], ["Ga", 0.8611, 0.5228, 0.6334], ["O", 0.3982, 0.0326, 0.8349], ["Ga", 0.1316, 0.8699, 0.8944], ["O", 0.0428, 0.9831, 0.7527], ["Ga", 0.7269, 0.8641, 0.8572], ["O", 0.3557, 0.204, 0.7181], ["Ga", 0.8619, 0.2122, 0.8442], ["O", 0.8666, 0.6423, 0.7275], ["O", 0.8782, 0.6886, 0.6162], ["Ga", 0.4879, 0.6455, 0.9467], ["O", 0.608, 0.4891, 0.7632], ["O", 0.1277, 0.3223, 0.9625], ["O", 0.8213, 0.1705, 0.9632], ["Ga", 0.4772, 0.3842, 0.7304], ["O", 0.9524, 0.1689, 0.9124], ["O", 0.2981, 0.2672, 0.8217], ["O", 0.5014, 0.4313, 0.8688], ["O", 0.3176, 0.1466, 0.9621], ["O", 0.0857, 0.4734, 0.9134], ["O", 0.1784, 0.8331, 0.9639], ["O", 0.8677, 0.9584, 0.6493], ["O", 0.3538, 0.6717, 0.6115], ["O", 0.6288, 0.3481, 0.716], ["O", 0.4724, 0.0221, 0.704], ["Ga", 0.0458, 0.8684, 0.7793], ["Ga", 0.1581, 0.49, 0.9469], ["O", 0.9694, 0.9979, 0.9608], ["O", 0.6836, 0.3818, 0.6132], ["Ga", 0.6498, 0.3667, 0.7883], ["O", 0.6253, 0.7419, 0.7568], ["O", 0.3525, 0.4279, 0.7525], ["Ca", 0.8423, 0.8107, 0.9235], ["O", 0.5212, 0.5049, 0.9636], ["Ga", 0.4863, 0.5718, 0.7747], ["Ga", 0.6688, 0.4912, 0.9479], ["Ga", 0.6142, 0.9024, 0.7653], ["O", 0.9326, 0.3688, 0.8667], ["Ga", 0.7401, 0.6515, 0.8166], ["Ga", 0.3224, 0.0038, 0.9457], ["O", 0.5074, 0.0367, 0.9598], ["Ga", 0.7209, 0.9808, 0.6322], ["O", 0.3389, 0.8462, 0.6607], ["Ga", 0.0235, 0.1098, 0.882], ["O", 0.9361, 0.2346, 0.8098], ["O", 0.9561, 0.4803, 0.7111], ["O", 0.6576, 0.8149, 0.6121], ["O", 0.681, 0.178, 0.8441], ["Ga", 0.5208, 0.3378, 0.6319], ["Ga", 0.0187, 0.6793, 0.9488], ["Ga", 0.3643, 0.8646, 0.7252], ["Ga", 0.0448, 0.6394, 0.7353], ["O", 0.9615, 0.4546, 0.6123], ["O", 0.0585, 0.0031, 0.6105], ["Ca", 0.1661, 0.3396, 0.7992], ["O", 0.1891, 0.8227, 0.6123], ["O", 0.8219, 0.7959, 0.8391], ["Ga", 0.3273, 0.3683, 0.8542], ["Ga", 0.3505, 0.8362, 0.6237], ["O", 0.0643, 0.274, 0.7557], ["Ga", 0.4281, 0.6068, 0.6954], ["O", 0.7827, 0.3353, 0.7742], ["O", 0.773, 0.5007, 0.6652], ["O", 0.6711, 0.0227, 0.664], ["O", 0.7106, 0.473, 0.8206], ["O", 0.9982, 0.7211, 0.9149], ["Ga", 0.1538, 0.7652, 0.6718], ["Ga", 0.5537, 0.0114, 0.8292], ["Ga", 0.2607, 0.7079, 0.7784], ["O", 0.6465, 0.7992, 0.9591], ["Ga", 0.9837, 0.3111, 0.6264], ["O", 0.338, 0.5926, 0.7898], ["O", 0.283, 0.7493, 0.816], ["Ga", 0.1864, 0.1722, 0.6283], ["O", 0.323, 0.6285, 0.9627], ["O", 0.8408, 0.6489, 0.963], ["O", 0.0234, 0.527, 0.964], ["O", 0.6711, 0.3401, 0.9636], ["O", 0.0256, 0.9577, 0.8938], ["O", 0.4224, 0.8567, 0.7601], ["Ga", 0.9626, 0.0909, 0.744], ["Ca", 0.6796, 0.3667, 0.8653], ["Ga", 0.4253, 0.6745, 0.8246], ["O", 0.1494, 0.1566, 0.6639], ["O", 0.968, 0.0695, 0.7075], ["O", 0.3027, 0.9681, 0.91], ["O", 0.3083, 0.5262, 0.8461], ["O", 0.4178, 0.5753, 0.9137], ["O", 0.4538, 0.7781, 0.7086], ["Ca", 0.1476, 0.0234, 0.7048], ["O", 0.739, 0.2634, 0.9126], ["Ga", 0.196, 0.4312, 0.7382], ["O", 0.2256, 0.4762, 0.7006], ["Ga", 0.6761, 0.1884, 0.9462], ["Ga", 0.0625, 0.458, 0.6841], ["Ga", 0.5092, 0.9019, 0.6787], ["Ga", 0.5581, 0.5773, 0.8934], ["Ga", 0.4914, 0.1966, 0.6964], ["O", 0.4706, 0.2306, 0.6612], ["O", 0.0574, 0.8564, 0.6668], ["O", 0.1811, 0.791, 0.7115], ["O", 0.1398, 0.3057, 0.6127], ["Ga", 0.7908, 0.4876, 0.7018], ["O", 0.6373, 0.016, 0.7959], ["O", 0.1567, 0.2757, 0.8703], ["Ga", 0.9679, 0.1132, 0.6724], ["O", 0.4908, 0.6975, 0.6624], ["O", 0.0705, 0.586, 0.6593], ["O", 0.8583, 0.0575, 0.8611], ["Ca", 0.1589, 0.5657, 0.8714], ["O", 0.5603, 0.6252, 0.81], ["O", 0.8562, 0.733, 0.7842], ["O", 0.7873, 0.0561, 0.7553], ["O", 0.1162, 0.7546, 0.7671], ["Ga", 0.9742, 0.1546, 0.9488], ["O", 0.3521, 0.2143, 0.6114]]}, "structure_after_r2scan": {"lattice_angstrom": [[9.567, 5.524, 0.0], [-9.567, 5.524, 0.0], [0.0, 0.0, 48.773]], "sites_fractional": [["Ga", 0.0002, 0.4999, 0.5746], ["Ga", 0.1692, 0.8341, 0.5759], ["Ga", 0.0075, 0.0014, 0.5742], ["Ga", 0.1677, 0.3325, 0.5746], ["Ga", 0.3357, 0.6658, 0.5737], ["Ga", 0.3379, 0.1698, 0.5747], ["Ga", 0.5031, 0.4969, 0.5766], ["Ga", 0.6656, 0.831, 0.5742], ["Ga", 0.5053, 0.0011, 0.5753], ["Ga", 0.6734, 0.3401, 0.5761], ["Ga", 0.8401, 0.6721, 0.5773], ["Ga", 0.8329, 0.1637, 0.574], ["N", 0.1676, 0.6643, 0.5619], ["N", 0.3376, 0.0028, 0.5625], ["N", 0.1709, 0.1691, 0.5613], ["N", 0.3369, 0.4978, 0.5626], ["N", 0.5021, 0.8332, 0.5607], ["N", 0.5056, 0.3355, 0.562], ["N", 0.6698, 0.6647, 0.5632], ["N", 0.8361, 0.9975, 0.5623], ["N", 0.6698, 0.1712, 0.5625], ["N", 0.8375, 0.5061, 0.5623], ["N", 0.0032, 0.8333, 0.5619], ["N", 0.0007, 0.3326, 0.5619], ["Ga", 0.1666, 0.6665, 0.5221], ["Ga", 0.3339, 0.0003, 0.5225], ["Ga", 0.1675, 0.167, 0.5217], ["Ga", 0.3342, 0.4996, 0.5223], ["Ga", 0.5003, 0.8337, 0.5215], ["Ga", 0.501, 0.3339, 0.5222], ["Ga", 0.6674, 0.6659, 0.5227], ["Ga", 0.8338, 0.9994, 0.522], ["Ga", 0.6664, 0.1675, 0.5223], ["Ga", 0.8337, 0.5013, 0.5224], ["Ga", 0.0002, 0.8325, 0.5222], ["Ga", 0.0003, 0.3336, 0.5219], ["N", 0.0, 0.5, 0.5089], ["N", 0.1667, 0.8333, 0.5089], ["N", 0.0, 0.0, 0.5089], ["N", 0.1667, 0.3333, 0.5089], ["N", 0.3333, 0.6667, 0.5089], ["N", 0.3333, 0.1667, 0.5089], ["N", 0.5, 0.5, 0.5089], ["N", 0.6667, 0.8333, 0.5089], ["N", 0.5, 0.0, 0.5089], ["N", 0.6667, 0.3333, 0.5089], ["N", 0.8333, 0.6667, 0.5089], ["N", 0.8333, 0.1667, 0.5089], ["Ga", 0.0, 0.5, 0.4688], ["Ga", 0.1667, 0.8333, 0.4688], ["Ga", 0.0, 0.0, 0.4688], ["Ga", 0.1667, 0.3333, 0.4688], ["Ga", 0.3333, 0.6667, 0.4688], ["Ga", 0.3333, 0.1667, 0.4688], ["Ga", 0.5, 0.5, 0.4688], ["Ga", 0.6667, 0.8333, 0.4688], ["Ga", 0.5, 0.0, 0.4688], ["Ga", 0.6667, 0.3333, 0.4688], ["Ga", 0.8333, 0.6667, 0.4688], ["Ga", 0.8333, 0.1667, 0.4688], ["N", 0.1667, 0.6667, 0.4556], ["N", 0.3333, 1.0, 0.4556], ["N", 0.1667, 0.1667, 0.4556], ["N", 0.3333, 0.5, 0.4556], ["N", 0.5, 0.8333, 0.4556], ["N", 0.5, 0.3333, 0.4556], ["N", 0.6667, 0.6667, 0.4556], ["N", 0.8333, 1.0, 0.4556], ["N", 0.6667, 0.1667, 0.4556], ["N", 0.8333, 0.5, 0.4556], ["N", 0.0, 0.8333, 0.4556], ["N", 1.0, 0.3333, 0.4556], ["Ga", 0.1667, 0.6667, 0.4155], ["Ga", 0.3333, 1.0, 0.4155], ["Ga", 0.1667, 0.1667, 0.4155], ["Ga", 0.3333, 0.5, 0.4155], ["Ga", 0.5, 0.8333, 0.4155], ["Ga", 0.5, 0.3333, 0.4155], ["Ga", 0.6667, 0.6667, 0.4155], ["Ga", 0.8333, 1.0, 0.4155], ["Ga", 0.6667, 0.1667, 0.4155], ["Ga", 0.8333, 0.5, 0.4155], ["Ga", 0.0, 0.8333, 0.4155], ["Ga", 1.0, 0.3333, 0.4155], ["N", 0.0, 0.5, 0.4024], ["N", 0.1667, 0.8333, 0.4024], ["N", 0.0, 0.0, 0.4024], ["N", 0.1667, 0.3333, 0.4024], ["N", 0.3333, 0.6667, 0.4024], ["N", 0.3333, 0.1667, 0.4024], ["N", 0.5, 0.5, 0.4024], ["N", 0.6667, 0.8333, 0.4024], ["N", 0.5, 0.0, 0.4024], ["N", 0.6667, 0.3333, 0.4024], ["N", 0.8333, 0.6667, 0.4024], ["N", 0.8333, 0.1667, 0.4024], ["Ga", 0.0, 0.5, 0.3623], ["Ga", 0.1667, 0.8333, 0.3623], ["Ga", 0.0, 0.0, 0.3623], ["Ga", 0.1667, 0.3333, 0.3623], ["Ga", 0.3333, 0.6667, 0.3623], ["Ga", 0.3333, 0.1667, 0.3623], ["Ga", 0.5, 0.5, 0.3623], ["Ga", 0.6667, 0.8333, 0.3623], ["Ga", 0.5, 0.0, 0.3623], ["Ga", 0.6667, 0.3333, 0.3623], ["Ga", 0.8333, 0.6667, 0.3623], ["Ga", 0.8333, 0.1667, 0.3623], ["N", 0.1667, 0.6667, 0.3491], ["N", 0.3333, 1.0, 0.3491], ["N", 0.1667, 0.1667, 0.3491], ["N", 0.3333, 0.5, 0.3491], ["N", 0.5, 0.8333, 0.3491], ["N", 0.5, 0.3333, 0.3491], ["N", 0.6667, 0.6667, 0.3491], ["N", 0.8333, 1.0, 0.3491], ["N", 0.6667, 0.1667, 0.3491], ["N", 0.8333, 0.5, 0.3491], ["N", 0.0, 0.8333, 0.3491], ["N", 1.0, 0.3333, 0.3491], ["H", 0.3333, 1.0, 0.3282], ["H", 0.1667, 0.1667, 0.3282], ["H", 0.3333, 0.5, 0.3282], ["H", 0.5, 0.8333, 0.3282], ["H", 0.6667, 0.6667, 0.3282], ["H", 0.6667, 0.1667, 0.3282], ["H", 0.8333, 0.5, 0.3282], ["H", 0.0, 0.8333, 0.3282], ["H", 1.0, 0.3333, 0.3282], ["Ga", 0.9977, 0.5003, 0.0015], ["Ga", 0.1681, 0.8351, 0.0016], ["Ga", 0.9957, 0.9987, 0.9979], ["Ga", 0.1625, 0.3309, 0.0001], ["Ga", 0.3286, 0.6641, 0.0007], ["Ga", 0.3296, 0.1649, 0.9987], ["Ga", 0.4991, 0.4976, 0.0014], ["Ga", 0.6638, 0.8301, 0.9967], ["Ga", 0.4981, 0.0022, 0.9983], ["Ga", 0.6632, 0.3333, 0.0018], ["Ga", 0.8311, 0.6662, 0.0009], ["Ga", 0.8281, 0.1655, 0.0014], ["N", 0.1656, 0.6666, 0.0142], ["N", 0.3342, 0.0006, 0.0134], ["N", 0.162, 0.1648, 0.0125], ["N", 0.3304, 0.4969, 0.0132], ["N", 0.4979, 0.8338, 0.0113], ["N", 0.4956, 0.3303, 0.0137], ["N", 0.6659, 0.6676, 0.0134], ["N", 0.8275, 0.9966, 0.0124], ["N", 0.6624, 0.1657, 0.0134], ["N", 0.8315, 0.4996, 0.014], ["N", 0.9985, 0.8346, 0.0126], ["N", 0.9968, 0.3329, 0.0136], ["Ga", 0.167, 0.667, 0.0537], ["Ga", 0.3344, 0.0007, 0.0531], ["Ga", 0.166, 0.166, 0.0526], ["Ga", 0.3327, 0.4992, 0.0533], ["Ga", 0.5006, 0.8342, 0.0521], ["Ga", 0.4988, 0.3325, 0.0534], ["Ga", 0.6669, 0.6677, 0.0531], ["Ga", 0.8323, 0.9985, 0.0525], ["Ga", 0.6657, 0.166, 0.0534], ["Ga", 0.8333, 0.5002, 0.0537], ["Ga", 0.9998, 0.8342, 0.0529], ["Ga", 0.9998, 0.3332, 0.0534], ["N", 0.0, 0.5, 0.0664], ["N", 0.1667, 0.8333, 0.0664], ["N", 0.0, 0.0, 0.0664], ["N", 0.1667, 0.3333, 0.0664], ["N", 0.3333, 0.6667, 0.0664], ["N", 0.3333, 0.1667, 0.0664], ["N", 0.5, 0.5, 0.0664], ["N", 0.6667, 0.8333, 0.0664], ["N", 0.5, 0.0, 0.0664], ["N", 0.6667, 0.3333, 0.0664], ["N", 0.8333, 0.6667, 0.0664], ["N", 0.8333, 0.1667, 0.0664], ["Ga", 0.0, 0.5, 0.1065], ["Ga", 0.1667, 0.8333, 0.1065], ["Ga", 0.0, 0.0, 0.1065], ["Ga", 0.1667, 0.3333, 0.1065], ["Ga", 0.3333, 0.6667, 0.1065], ["Ga", 0.3333, 0.1667, 0.1065], ["Ga", 0.5, 0.5, 0.1065], ["Ga", 0.6667, 0.8333, 0.1065], ["Ga", 0.5, 0.0, 0.1065], ["Ga", 0.6667, 0.3333, 0.1065], ["Ga", 0.8333, 0.6667, 0.1065], ["Ga", 0.8333, 0.1667, 0.1065], ["N", 0.1667, 0.6667, 0.1196], ["N", 0.3333, 1.0, 0.1196], ["N", 0.1667, 0.1667, 0.1196], ["N", 0.3333, 0.5, 0.1196], ["N", 0.5, 0.8333, 0.1196], ["N", 0.5, 0.3333, 0.1196], ["N", 0.6667, 0.6667, 0.1196], ["N", 0.8333, 1.0, 0.1196], ["N", 0.6667, 0.1667, 0.1196], ["N", 0.8333, 0.5, 0.1196], ["N", 0.0, 0.8333, 0.1196], ["N", 1.0, 0.3333, 0.1196], ["Ga", 0.1667, 0.6667, 0.1597], ["Ga", 0.3333, 1.0, 0.1597], ["Ga", 0.1667, 0.1667, 0.1597], ["Ga", 0.3333, 0.5, 0.1597], ["Ga", 0.5, 0.8333, 0.1597], ["Ga", 0.5, 0.3333, 0.1597], ["Ga", 0.6667, 0.6667, 0.1597], ["Ga", 0.8333, 1.0, 0.1597], ["Ga", 0.6667, 0.1667, 0.1597], ["Ga", 0.8333, 0.5, 0.1597], ["Ga", 0.0, 0.8333, 0.1597], ["Ga", 1.0, 0.3333, 0.1597], ["N", 0.0, 0.5, 0.1729], ["N", 0.1667, 0.8333, 0.1729], ["N", 0.0, 0.0, 0.1729], ["N", 0.1667, 0.3333, 0.1729], ["N", 0.3333, 0.6667, 0.1729], ["N", 0.3333, 0.1667, 0.1729], ["N", 0.5, 0.5, 0.1729], ["N", 0.6667, 0.8333, 0.1729], ["N", 0.5, 0.0, 0.1729], ["N", 0.6667, 0.3333, 0.1729], ["N", 0.8333, 0.6667, 0.1729], ["N", 0.8333, 0.1667, 0.1729], ["Ga", 0.0, 0.5, 0.213], ["Ga", 0.1667, 0.8333, 0.213], ["Ga", 0.0, 0.0, 0.213], ["Ga", 0.1667, 0.3333, 0.213], ["Ga", 0.3333, 0.6667, 0.213], ["Ga", 0.3333, 0.1667, 0.213], ["Ga", 0.5, 0.5, 0.213], ["Ga", 0.6667, 0.8333, 0.213], ["Ga", 0.5, 0.0, 0.213], ["Ga", 0.6667, 0.3333, 0.213], ["Ga", 0.8333, 0.6667, 0.213], ["Ga", 0.8333, 0.1667, 0.213], ["N", 0.1667, 0.6667, 0.2261], ["N", 0.3333, 1.0, 0.2261], ["N", 0.1667, 0.1667, 0.2261], ["N", 0.3333, 0.5, 0.2261], ["N", 0.5, 0.8333, 0.2261], ["N", 0.5, 0.3333, 0.2261], ["N", 0.6667, 0.6667, 0.2261], ["N", 0.8333, 1.0, 0.2261], ["N", 0.6667, 0.1667, 0.2261], ["N", 0.8333, 0.5, 0.2261], ["N", 0.0, 0.8333, 0.2261], ["N", 1.0, 0.3333, 0.2261], ["H", 0.3333, 1.0, 0.247], ["H", 0.1667, 0.1667, 0.247], ["H", 0.3333, 0.5, 0.247], ["H", 0.5, 0.8333, 0.247], ["H", 0.6667, 0.6667, 0.247], ["H", 0.6667, 0.1667, 0.247], ["H", 0.8333, 0.5, 0.247], ["H", 0.0, 0.8333, 0.247], ["H", 1.0, 0.3333, 0.247], ["Ga", 0.4994, 0.6585, 0.6281], ["O", 0.6745, 0.5425, 0.9127], ["Ga", 0.9138, 0.3193, 0.9027], ["O", 0.536, 0.8484, 0.842], ["Ga", 0.2135, 0.8704, 0.8319], ["Ga", 0.9525, 0.8668, 0.6369], ["O", 0.5177, 0.9787, 0.6122], ["O", 0.832, 0.1511, 0.6121], ["O", 0.4652, 0.2137, 0.7843], ["Ga", 0.7821, 0.1898, 0.7831], ["O", 0.1543, 0.9645, 0.8075], ["O", 0.1343, 0.7828, 0.8634], ["O", 0.5231, 0.5455, 0.7086], ["Ga", 0.7383, 0.6727, 0.7517], ["O", 0.9704, 0.2954, 0.6637], ["O", 0.5051, 0.5028, 0.6159], ["Ga", 0.331, 0.1433, 0.8094], ["O", 0.1535, 0.5827, 0.749], ["O", 0.6622, 0.7668, 0.89], ["Ga", 0.8604, 0.5289, 0.6338], ["O", 0.3842, 0.0379, 0.8339], ["Ga", 0.1208, 0.8726, 0.8945], ["O", 0.0258, 0.988, 0.7527], ["Ga", 0.7079, 0.8631, 0.8577], ["O", 0.3435, 0.2104, 0.7179], ["Ga", 0.8471, 0.2116, 0.8443], ["O", 0.852, 0.6483, 0.727], ["O", 0.8751, 0.6933, 0.6161], ["Ga", 0.4833, 0.6444, 0.9471], ["O", 0.5936, 0.4934, 0.763], ["O", 0.1252, 0.3245, 0.962], ["O", 0.8176, 0.1698, 0.9632], ["Ga", 0.4646, 0.3902, 0.7305], ["O", 0.9484, 0.1738, 0.9122], ["O", 0.2895, 0.2774, 0.8197], ["O", 0.4867, 0.4333, 0.868], ["O", 0.3166, 0.1475, 0.9622], ["O", 0.0807, 0.4784, 0.9127], ["O", 0.1744, 0.8332, 0.9637], ["O", 0.8606, 0.9636, 0.6493], ["O", 0.3516, 0.6722, 0.6116], ["O", 0.6176, 0.3548, 0.7159], ["O", 0.4608, 0.0275, 0.7039], ["Ga", 0.0284, 0.8724, 0.7791], ["Ga", 0.1572, 0.4923, 0.9458], ["O", 0.9667, 0.9996, 0.9606], ["O", 0.6824, 0.3856, 0.6131], ["Ga", 0.6344, 0.3703, 0.7874], ["O", 0.6101, 0.7463, 0.757], ["O", 0.3378, 0.4338, 0.7519], ["Ca", 0.8305, 0.805, 0.9231], ["O", 0.5185, 0.5048, 0.9637], ["Ga", 0.4704, 0.5761, 0.7745], ["Ga", 0.6644, 0.4897, 0.9474], ["Ga", 0.5988, 0.9065, 0.765], ["O", 0.9215, 0.3706, 0.8663], ["Ga", 0.7215, 0.6531, 0.8163], ["Ga", 0.3184, 0.0035, 0.9456], ["O", 0.5034, 0.036, 0.9597], ["Ga", 0.7132, 0.985, 0.6323], ["O", 0.3313, 0.847, 0.6606], ["Ga", 0.0074, 0.1059, 0.8815], ["O", 0.9193, 0.2336, 0.8097], ["O", 0.9427, 0.4875, 0.71], ["O", 0.6553, 0.8184, 0.6123], ["O", 0.6672, 0.1804, 0.844], ["Ga", 0.5223, 0.3454, 0.6325], ["Ga", 0.0151, 0.6788, 0.9484], ["Ga", 0.3516, 0.868, 0.7248], ["Ga", 0.0306, 0.6458, 0.7347], ["O", 0.959, 0.4579, 0.6121], ["O", 0.0555, 0.0073, 0.6108], ["Ca", 0.1496, 0.3461, 0.799], ["O", 0.1866, 0.8234, 0.6123], ["O", 0.8026, 0.795, 0.8394], ["Ga", 0.3134, 0.3714, 0.853], ["Ga", 0.3466, 0.8352, 0.6238], ["O", 0.0505, 0.2812, 0.7551], ["Ga", 0.421, 0.6155, 0.6953], ["O", 0.77, 0.3399, 0.7745], ["O", 0.7582, 0.503, 0.6641], ["O", 0.6657, 0.0302, 0.6641], ["O", 0.6935, 0.4748, 0.82], ["O", 0.9922, 0.7186, 0.9145], ["Ga", 0.146, 0.7727, 0.6712], ["Ga", 0.5389, 0.0139, 0.8293], ["Ga", 0.2436, 0.7125, 0.7781], ["O", 0.6424, 0.7983, 0.9593], ["Ga", 0.9814, 0.3149, 0.6262], ["O", 0.3229, 0.5986, 0.7893], ["O", 0.2635, 0.7515, 0.8157], ["Ga", 0.1849, 0.1761, 0.6287], ["O", 0.3194, 0.6294, 0.9629], ["O", 0.8371, 0.6474, 0.9627], ["O", 0.0223, 0.5279, 0.9637], ["O", 0.6675, 0.3393, 0.9635], ["O", 0.0107, 0.9556, 0.8941], ["O", 0.4066, 0.86, 0.7598], ["Ga", 0.9484, 0.0979, 0.7438], ["Ca", 0.6663, 0.3704, 0.8634], ["Ga", 0.4079, 0.6762, 0.8244], ["O", 0.1427, 0.1624, 0.664], ["O", 0.9585, 0.0781, 0.7073], ["O", 0.2928, 0.9687, 0.91], ["O", 0.2893, 0.5276, 0.8459], ["O", 0.4054, 0.5694, 0.9148], ["O", 0.4462, 0.786, 0.7086], ["Ca", 0.1356, 0.0275, 0.7055], ["O", 0.7334, 0.2638, 0.9126], ["Ga", 0.1829, 0.4389, 0.7378], ["O", 0.2155, 0.4867, 0.7001], ["Ga", 0.6724, 0.1875, 0.946], ["Ga", 0.0513, 0.4651, 0.6837], ["Ga", 0.503, 0.9124, 0.6791], ["Ga", 0.5445, 0.5744, 0.8935], ["Ga", 0.4806, 0.2025, 0.6967], ["O", 0.4623, 0.2359, 0.6613], ["O", 0.0496, 0.8637, 0.6666], ["O", 0.1694, 0.7958, 0.7108], ["O", 0.1373, 0.3087, 0.6127], ["Ga", 0.7772, 0.4946, 0.701], ["O", 0.6196, 0.0187, 0.7956], ["O", 0.142, 0.2645, 0.8677], ["Ga", 0.961, 0.1196, 0.6721], ["O", 0.487, 0.7039, 0.6624], ["O", 0.0561, 0.5922, 0.6587], ["O", 0.8402, 0.0559, 0.8616], ["Ca", 0.1418, 0.575, 0.8702], ["O", 0.5417, 0.625, 0.8101], ["O", 0.8392, 0.7358, 0.7841], ["O", 0.7725, 0.0607, 0.7551], ["O", 0.1002, 0.7608, 0.7665], ["Ga", 0.9717, 0.1564, 0.9484], ["O", 0.3506, 0.2188, 0.6116]]}, "definitions": "The barrier for holes is the channel's valence edge less the insulator's, and that for electrons is the insulator's conduction edge less the channel's. By our own rule, the glass's valence edge passes over one filled level for every 20 anions, which in oxides usually puts it 0.2 to 0.7 eV under the highest, and with nitrogen can put it further. Its conduction edge passes over up to as many empty levels that are spread over fewer than ten atoms.", "run_times": ["r²SCAN and HSE06 on the channel's crystal (4 atoms): 11 s on 16 vCPUs (Intel Xeon).", "melt, quench and vibrations of the glass with PET-MAD, 6 runs (120 atoms): 2,187 to 2,687 s each on 4 vCPUs (AMD EPYC).", "r²SCAN relaxation of the glass in the DFT code, 6 runs (120 atoms): 238 to 759 s each on 16 vCPUs (AMD EPYC, Intel Xeon).", "levels of the glass in the DFT code, once with HSE06 and twice with dielectric-dependent PBE0, 6 runs (120 atoms): 521 to 837 s each on 16 vCPUs (AMD EPYC, Intel Xeon).", "melt and quench of the insulator on the channel with PET-MAD, 10 runs (302 atoms): 956 to 1,864 s each on 16 vCPUs (AMD EPYC, Intel Xeon).", "r²SCAN relaxation of the stack in the DFT code, 10 runs (392 atoms): 348 to 717 s each on 16 vCPUs (AMD EPYC, Intel Xeon)."]}